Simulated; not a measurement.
{"what": "The least recoil energy that knocks N off a surface, as in sputtering and in the ion step of plasma atomic layer etching", "surface": "a rearranged form of amorphous Si₃N₄ with NH₂ and NH", "kick": "It's given to the N atom, along the outward normal.", "series": "Other records change the material, its ending, the modifier, its coverage, the kicked atoms or the angle.", "method": "Born–Oppenheimer molecular dynamics in plane-wave PAW DFT, with r²SCAN in VASP, a cutoff of 400 eV and no dipole correction. It has Γ alone, Gaussian smearing of 0.08 eV, whose free energy it follows, and the PAW files H, N and Si.", "search": "The kicked atoms are given one common velocity, and the rest start still, at 0 K. Velocity Verlet moves them on VASP's forces, with no thermostat and a time step that keeps each move under about 0.1 Å. As bonds stretch, the electrons are solved again from spin-polarised starts, and a lower state is taken. A trial near the threshold then goes back to about where that state became the lower. The energy that it still gains is added to the outward motion of the kicked atoms and their ligands. A trial ends once the leading atom has turned back, or has come clear, with whatever it carries, by 2.5 Å more than the covalent radii's sum and at least 4 Å, or by 0.8 Å less once it's over the whole slab and pulled by under 0.2 eV/Å. One that does neither in 1.6 ps or 700 steps, or that nears the slab's next image, counts as not leaving. One that is clear counts as leaving if it has energy to spare. That is its kinetic energy along the normal, less the binding that remains and the numerical drift of the total energy, of which a hot molecule, or one with atoms that weren't kicked, is charged only its rise's share. The binding comes from the slab and the fragment calculated apart, each neutral and as it stands. Kicks are tried until one that takes it off and one that doesn't lie within 6%. That assumes that a stronger kick never does less, which can fail where the atom runs into others or can take them with it. Where that seemed likely, a weaker kick was tried too.", "limits": "This is one site and one direction, and counts only the first flight. What leaves is taken to be neutral, and the electrons stay in their lowest state that was found. Their total spin is free to change, which a real flight may be too quick for, and would then cost more. There are no vibrations, which would spread the threshold, and no spin–orbit coupling, which would lower it for a heavy open-shell atom. It isn't the ion energy at which sputtering begins, since an ion passes on only part of its energy, and that has to be turned outwards.", "check_against_measurements": "Three thresholds in r²SCAN were checked against electron-beam damage. A threshold's largest part is the energy to free an atom, which was checked by 24 elements' cohesive energies, without zero-point or spin–orbit terms. In r²SCAN those are a mean of 0.36 eV (6%) off, and the differences between elements 0.51 eV (25%), of which 94% have the right sign. The three thresholds meet the marks that were set beforehand, and those differences miss theirs, of 20%. Neither check has a surface of this sort, so it's unchecked.", "slab": "H₂₈N₄₆Si₃₁, over 116 Å². The slab was cut from a glass that learned NEP potentials quenched from the melt, and that r²SCAN+rVV10 relaxed to zero stress. Its lower part is held, and the cut bonds there are capped with H. The learned PET-MAD-S 1.6 annealed both the glass and the slab's top, and r²SCAN+rVV10 then chose among several forms. This is one patch of 1.2 nm² of one glass, whose sites differ from each other and from other patches'. Its top has tetrahedra that share an edge, which may be unusually reactive. All that, and any count in its name, describes the surface as it was first made. A further search with nothing added, on learned potentials and then in DFT, found a rearranged form, which is the start here. Its energy against the first, in eV a cell, is -0.89 in r²SCAN+rVV10, -1.07 in RPBE and -0.80 in rev-vdW-DF2. Back bonds broken: 3 Si–N. New ones: 2 Si–N. It has 2 more NH and 1 fewer NH₂. Pairs of tetrahedra that share an edge, which may be unusually reactive: 6, against 5 at first. A real surface needn't have this form. Its lattice is r²SCAN+rVV10's, from our DFT code. Its free atoms were relaxed in r²SCAN in VASP, to a largest force of 0.04 eV/Å.", "threshold_in_r²SCAN": {"eV": 11.5, "between_eV": [11.18, 11.79], "found": "as the middle of those two kicks, to within 2.7%", "the_N_leaves_just_above_it_as": "N", "ratio_to_the_frozen_removal_energy": 1.18}, "the_kicked_atoms": {"about": "In r²SCAN, before the kick. Bonds are judged by distance, up to 1.25 times the covalent radii's sum, but none is counted between a compound's cations, and only one for an H on a non-metal. Bader's charges scatter by about 0.1 e between like atoms.", "kicked_mass_Da": 14.0, "depth_of_the_N_under_the_highest_atom_Å": 2.8, "bonds_to_the_rest_Å": {"N–Si": [1.72, 1.73, 1.77]}, "Bader_charges_e": {"the_kicked_N": -2.3, "mean_of_the_atoms_that_hold_it": {"Si": 3.06}}, "the_slab's_gap_on_these_k_points_eV": 4.21}, "frozen_removal_energy": {"about": "The energy to take the kicked atoms far away with every atom frozen, theirs and the slab's, as single points on the r²SCAN structure. The slab and the free atoms are each neutral, and each the lowest that a few starting spins led to. The other methods start from r²SCAN's electronic states, and only rVV10 has long-range dispersion. Nothing relaxes, so it's more than a desorption energy.", "eV": {"r²SCAN": 9.74, "r²SCAN+rVV10": 9.83, "PBEsol": 10.11, "RPBE": 9.2, "HSE06": 9.78}, "the_methods": "agree that it costs energy", "spread_eV": 0.91, "spread_%_of_r²SCAN's": 9.3, "moments_in_r²SCAN_μB": {"free N": 3, "the slab that is left": 1.0}}, "trials_in_r²SCAN": [{"kick_eV": 11.18, "outcome": "the N turned back", "after_fs": 153, "steps_calculated": 120, "highest_rise_Å": 2.63, "gained_by_changes_of_spin_state_eV": 0.12, "drift_of_the_total_energy_%_of_the_kick": 1.0}, {"kick_eV": 11.79, "outcome": "N leaves", "after_fs": 88, "steps_calculated": 73, "highest_rise_Å": 3.91, "kinetic_energy_along_the_normal_eV": 0.6, "binding_that_remains_eV": 0.02, "spare_eV": 0.5, "gained_by_changes_of_spin_state_eV": 0.07, "drift_of_the_total_energy_%_of_the_kick": 0.6}, {"kick_eV": 13.94, "outcome": "N leaves", "after_fs": 51, "steps_calculated": 49, "highest_rise_Å": 3.97, "kinetic_energy_along_the_normal_eV": 3.01, "binding_that_remains_eV": 0.02, "spare_eV": 2.94, "gained_by_changes_of_spin_state_eV": 0.13, "drift_of_the_total_energy_%_of_the_kick": 0.3}], "the_slowest_flight_that_left": {"about": "In r²SCAN, after the kick of 11.79 eV. The rise, the kinetic energy and the pull are along the normal, for the centre of mass of the kicked atoms with any ligands that hung on them, less any that have broken away. Their moment is that within the PAW spheres, which hold only part of it.", "columns": ["fs", "rise_Å", "kinetic_energy_eV", "the_cell's_potential_energy_eV", "pull_back_eV_per_Å", "moment_μB"], "rows": [[4.35, 0.54, 9.66, 2.12, 6.97, 0.0], [9.57, 1.06, 5.29, 6.2, 8.87, 0.0], [17.35, 1.57, 1.92, 9.04, 2.49, 1.3], [27.85, 2.03, 1.08, 9.58, 1.11, 1.64], [41.35, 2.51, 0.79, 9.74, 0.33, 1.83], [57.85, 3.03, 0.67, 9.75, 0.15, 1.89], [74.35, 3.52, 0.62, 9.89, 0.06, 1.91]], "hardest_pull_eV_per_Å": 8.88, "at_a_rise_of_Å": 0.98, "as_N_comes_clear": {"angle_from_the_normal_deg": 16, "kinetic_energy_of_its_sideways_motion_eV": 0.05, "kinetic_energy_of_the_slab_eV": 1.32, "largest_move_of_an_atom_of_the_slab_Å": 1.57}}, "least_energy_of_a_particle_that_could_give_the_kick": {"about": "By the kinematics of one elastic head-on collision, from the r²SCAN threshold. They hold only for one direct hit from behind the atom, as by an electron that has crossed a thin foil, and aren't thresholds for a plasma's ions.", "an_ion_eV": {"He": 16.6, "Ne": 11.9, "Ar": 14.9, "Kr": 23.4, "Xe": 33.0}, "an_electron_keV": 68.7}, "tests_of_the_method": {"The frozen removal energy in r²SCAN on a shifted 2×2 mesh": {"eV": 9.76, "difference_eV": 0.02, "difference_%": 0.2}}, "structure": {"about": "In Å, with atoms counted from 0.", "cell": [[10.728, 0.0, 0.0], [0.593, 10.854, 0.0], [0.0, 0.0, 24.2]], "symbols": ["Si", "N", "Si", "N", "N", "N", "N", "Si", "N", "Si", "Si", "N", "N", "Si", "N", "Si", "N", "Si", "Si", "Si", "N", "N", "Si", "N", "N", "N", "H", "H", "H", "H", "H", "H", "H", "H", "H", "H", "H", "H", "H", "N", "Si", "Si", "N", "Si", "N", "Si", "N", "N", "Si", "N", "N", "N", "Si", "Si", "Si", "N", "Si", "Si", "N", "N", "Si", "Si", "N", "N", "N", "Si", "Si", "Si", "Si", "Si", "Si", "N", "N", "Si", "Si", "H", "N", "N", "H", "N", "N", "N", "H", "N", "N", "H", "H", "N", "N", "N", "N", "H", "H", "H", "N", "H", "N", "H", "H", "N", "H", "H", "H", "N", "H"], "positions": [[1.007, 4.578, 2.898], [3.734, 6.919, 3.282], [5.192, 1.868, 3.478], [8.811, 6.255, 3.483], [3.711, 2.662, 3.536], [5.474, 0.144, 3.553], [0.959, 6.191, 3.706], [7.428, 7.49, 3.714], [8.138, 0.096, 3.828], [2.231, 7.385, 3.867], [4.791, 5.75, 3.882], [10.335, 8.554, 4.019], [1.193, 3.546, 4.276], [10.277, 6.88, 4.401], [3.258, 10.443, 4.433], [10.619, 2.415, 4.501], [6.178, 6.616, 4.522], [6.696, 0.455, 4.708], [2.89, 3.427, 4.774], [9.291, 9.658, 4.783], [6.376, 2.136, 4.84], [7.897, 8.588, 4.904], [8.696, 4.95, 4.914], [9.094, 3.269, 4.985], [3.942, 4.813, 5.137], [2.371, 7.853, 5.543], [3.997, 7.335, 2.398], [3.483, 2.948, 2.589], [6.258, 10.457, 2.727], [11.187, 8.916, 3.608], [8.732, 0.884, 3.606], [2.967, 10.382, 3.474], [10.494, 4.26, 2.169], [2.188, 4.547, 2.0], [5.754, 2.33, 2.18], [6.981, 8.052, 2.418], [1.956, 8.568, 3.009], [5.228, 4.858, 2.786], [10.335, 1.802, 3.178], [0.493, 1.092, 5.571], [2.215, 0.778, 5.622], [3.504, 9.251, 5.629], [9.788, 5.966, 5.792], [7.538, 2.982, 5.803], [7.297, 4.707, 5.953], [6.706, 8.972, 6.103], [5.033, 8.66, 6.019], [3.032, 2.253, 6.01], [6.467, 6.21, 6.227], [9.614, 10.423, 6.39], [7.033, 10.669, 6.314], [3.309, 10.511, 6.818], [3.977, 5.043, 6.846], [10.539, 0.147, 6.947], [1.996, 7.008, 7.103], [7.084, 7.634, 7.166], [8.36, 11.202, 7.302], [9.997, 5.686, 7.455], [8.069, 2.096, 7.212], [0.952, 9.577, 7.723], [3.589, 2.42, 7.655], [4.739, 7.926, 7.623], [10.52, 4.056, 7.784], [4.656, 3.706, 7.611], [3.071, 7.946, 8.132], [10.754, 8.4, 8.557], [4.19, 10.63, 8.31], [9.486, 2.667, 8.188], [7.717, -1.335, 9.956], [1.424, 4.214, 8.401], [7.937, 7.424, 8.644], [5.138, 9.246, 8.684], [7.38, 0.048, 8.976], [2.162, 9.263, 8.918], [1.245, 1.349, 9.322], [5.237, 3.879, 8.422], [10.523, 1.275, 8.295], [8.652, 5.896, 8.523], [8.399, 5.063, 9.06], [2.264, -0.091, 9.405], [11.138, 6.932, 7.779], [8.765, 3.161, 9.679], [8.965, -0.053, 11.469], [2.185, 2.669, 8.627], [11.74, 8.589, 9.983], [2.107, 4.817, 10.577], [6.824, 0.809, 9.362], [0.769, 1.661, 10.942], [8.26, -0.784, 11.457], [9.155, 8.61, 8.78], [1.252, 4.8, 10.027], [11.935, 7.863, 10.658], [9.42, 3.526, 10.366], [8.413, -1.447, 12.205], [7.253, 8.12, 10.086], [6.306, 8.076, 10.435], [4.532, 1.17, 8.319], [5.309, 1.018, 7.668], [8.157, 2.487, 10.132], [2.352, 5.285, 7.315], [5.505, -1.333, 8.851], [1.341, 1.183, 11.629], [0.687, 2.643, 11.193], [5.06, 6.26, 7.248], [0.783, 5.695, 10.124]], "held_atoms": [0, 1, 2, 3, 4, 5, 6, 7, 8, 9, 10, 11, 12, 13, 14, 15, 16, 17, 18, 19, 20, 21, 22, 23, 24, 25, 26, 27, 28, 29, 30, 31, 32, 33, 34, 35, 36, 37, 38], "kicked_atoms": [79], "direction_of_the_kick": [0, 0, 1], "moves_of_over_0.2_Å_by_the_end_of_the_trial_at_11.79_eV": {"N 59": [0.06, 0.06, 0.19], "Si 60": [-0.16, -0.12, 0.18], "N 63": [-0.07, -0.18, 0.15], "N 64": [0.07, -0.19, -0.02], "Si 65": [0.13, 0.03, 0.2], "Si 66": [-0.09, -0.27, 0.07], "Si 67": [-0.18, 0.17, -0.03], "Si 73": [0.21, -0.14, 0.03], "Si 74": [-0.38, 0.43, 0.24], "N 76": [-0.25, 0.13, 0.12], "N 79": [0.02, -0.78, 3.91], "N 81": [-0.28, 0.21, -0.07], "N 83": [-0.16, 0.13, 0.09], "N 84": [0.23, -0.04, 0.15], "H 85": [0.18, 0.36, -0.13], "H 86": [0.43, 0.1, 0.08], "N 87": [-0.38, 0.86, 0.07], "N 90": [0.12, 0.25, 0.0], "H 91": [0.31, 0.07, 0.22], "H 92": [-0.28, -0.04, 0.01], "N 96": [-0.43, -0.13, 0.44], "H 97": [-0.19, 0.08, 1.18], "H 98": [-0.45, 0.31, -0.22], "H 101": [-1.32, 0.84, 0.19], "H 102": [0.05, 0.81, 0.03], "H 104": [0.06, 0.21, 0.01]}}, "run_times": ["r²SCAN relaxation in VASP (105 atoms): 260 s on 32 vCPUs (AMD EPYC).", "single point in VASP (r²SCAN), 6 runs (104 to 105 atoms): 41 to 278 s each on 32 vCPUs (AMD EPYC, Intel Xeon).", "single points of a free atom or molecule in VASP, in several spin states (r²SCAN) (1 atoms): 18 s on 16 vCPUs (AMD EPYC).", "a leg of a r²SCAN trajectory in VASP, 3 runs (105 atoms): 1,931 to 4,412 s each on 32 vCPUs (AMD EPYC, Intel Xeon).", "single points in VASP (r²SCAN, r²SCAN+rVV10, PBEsol, RPBE), 2 runs (104 to 105 atoms): 89 to 165 s each on 32 vCPUs (Intel Xeon).", "single points of a free atom or molecule in VASP, in several spin states (r²SCAN, r²SCAN+rVV10, PBEsol, RPBE) (1 atoms): 28 s on 16 vCPUs (AMD EPYC).", "r²SCAN single point in VASP, with Bader's charges by critic2 (105 atoms): 101 s on 32 vCPUs (AMD EPYC).", "single points in VASP (r²SCAN, HSE06), 2 runs (104 to 105 atoms): 303 to 531 s each on 32 vCPUs (AMD EPYC).", "single points of a free atom or molecule in VASP, in several spin states (r²SCAN, HSE06) (1 atoms): 52 s on 16 vCPUs (AMD EPYC)."]}